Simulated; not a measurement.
{"formula": "BaCa2MgSi2O8", "space_group": "P-3", "property": "surface energy and band edges", "of": {"face": "(0 0 0 1)", "termination": "half a plane of BaO2, with Si at 1.58 Å beneath it as cut"}, "method": {"name": "r²SCAN on a slab, with HSE06 for the band edges that are marked so", "program": "dft", "known_error": "In our tests on ten faces, ionisation energies were on average 0.4 eV off in HSE06 and 0.8 in r²SCAN, and up to 1.1 and 1.7 too low (MgO), and seven faces' affinities 0.3 and 0.4 eV off on average, and up to 0.9 and 1.2; the surface energy is untested."}, "notes": ["The band edges are the crystal's own, and leave out the face's states in the gap.", "The cut leaves half of one plane on each side, and a face that ends in a whole plane can have very different values.", "The cut breaks 23.5 Ba–O (2.79 to 3.13 Å) and 7.8 Ca–O (2.26 Å) bonds per nm², for the two new faces together.", "The slab is bare and stoichiometric. A learned potential (PET-OMat) chose its cut and starting positions, from which r²SCAN relaxed it, with its middle held. A reconstruction may have been missed.", "The remaining notes are on the crystal's structure and ground state.", "The gap in r²SCAN is typically 20 to 30% too narrow, by our tests."], "caution": "Some of these results are doubtful; see the notes after them.", "values": {"surface_energy_J_per_m2": 1.07, "ionisation_energy_eV": 6.13, "electron_affinity_eV": 0.11, "ionisation_energy_hse06_eV": 6.88, "electron_affinity_hse06_eV": -0.06, "gap_at_face_eV": 4.74, "filled_surface_states_above_valence_top_eV": 0.36, "empty_surface_states_below_conduction_bottom_eV": 0.91, "tensile_surface_stress_averaged_over_directions_N_per_m": 1.5, "outer_atoms_move_out_from_slab_middle_A": {"Ba": 0.05, "O": -0.07}}, "structure": {"cell": {"a": 5.425, "c": 6.8}, "sites": [["Ba", "1a", 0, 0, 0], ["Ca", "2d", "1/3", "2/3", 0.3407], ["Mg", "1b", 0, 0, 0.5], ["Si", "2d", "1/3", "2/3", 0.7727], ["O", "2d", "1/3", "2/3", 0.0085], ["O", "6g", 0.1163, 0.3544, 0.6752]], "relaxed_in": "r²SCAN", "starting_structure": "a measured one from the Crystallography Open Database", "slab": {"atoms": 84, "thickness_A": 20.4, "surface_cell": {"a": 5.43, "b": 9.4, "gamma": 90.0}}}, "ground_state": {"method": "r²SCAN", "program": "dft", "energy_above_hull_meV_per_atom": 0, "magnetic_order": "none"}, "notes_on_the_results": {"notes": ["The lowest of the face's empty states lies only 1.02 eV under the vacuum level, and so may reach well outside the face.", "The gap is wider than any in our tests, so the band edges may be off by more than in those.", "The remaining notes are on the crystal's structure and ground state.", "Learned potentials relaxed some other structures of this formula and put them higher, and DFT didn't calculate them, so one may still be lower."]}, "run_times": {"this_property": ["The learned potential PET-OMat, first guess at the structure, which DFT may not use (14 atoms): 9 s on 4 vCPUs (AMD EPYC).", "The learned potential PET-OMat, screening and relaxations of candidate slabs, 3 runs (at most 128 atoms): from 2.7 min (1 face) to 7.5 min (12 faces) on 16 vCPUs, summing to 14 min.", "r²SCAN relaxation in a fixed cell, 6 runs (cell with vacuum): from 33 s (56 atoms, 6 k-points, 7 steps) to 96 s (140 atoms, 6 k-points, 7 steps) on 16 vCPUs (AMD EPYC), summing to 5.9 min.", "r²SCAN single point, 12 runs: from 8 s (28 atoms, 36 k-points) to 59 s (140 atoms, 6 k-points, cell with vacuum) on 16 vCPUs (AMD EPYC), summing to 5.4 min.", "r²SCAN single point with band energies, 3 runs (cell with vacuum): from 78 s (84 atoms, 12 k-points, bands at 22 k-points) to 2.4 min (140 atoms, 6 k-points, bands at 17 k-points) on 16 vCPUs (AMD EPYC), summing to 6.0 min.", "r²SCAN single point with band energies, 2 runs (14 atoms, bands at 1 k-point): 7 s (36 k-points) and 8 s (48 k-points) on 4 vCPUs (AMD EPYC).", "HSE06 single point with band energies (14 atoms, 36 k-points, bands at 1 k-point): 11 s on 16 vCPUs (AMD EPYC).", "HSE06 single point, 3 runs (cell with vacuum): from 85 s (56 atoms, 6 k-points) to 2.0 min (84 atoms, 4 k-points) on 16 vCPUs (AMD EPYC), summing to 4.9 min.", "Together these used 9.7 vCPU-hours.", "These runs were for 3 cuts of its faces together."]}}